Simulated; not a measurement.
{"formula": "NiMn2O6", "space_group": "P-31m", "property": "Bader charges", "method": {"name": "r²SCAN+U (U = 2.4 eV on Ni and 1.7 eV on Mn), with Bader's analysis of the density", "program": "our DFT code", "known_error": "In our tests on over 100 crystals, our DFT code's and VASP's mean charges of an element differed by 0.01 e in the median, and by about 0.3 e at most, in perchlorates, where our DFT code's match a calculation with all the electrons."}, "notes": ["A Bader charge is not an oxidation state: in a salt it's usually smaller, and in an alloy it also counts how the atoms share the space.", "Our own script averages the atoms' charges, and gives any maximum of the density on a bond between two like atoms of a non-metal or metalloid to those atoms.", "Electrons between the atoms, as in an electride, count as an atom's unless the density has a maximum there.", "The remaining notes are on the crystal's structure and ground state.", "r²SCAN+U can choose the wrong magnetic order, or give one to a crystal that really has none."], "caution": "The crystal's structure or ground state is in some doubt; see the notes after the results.", "structure": {"cell": {"a": 4.875, "c": 4.136}, "sites": [["Ni", "1a", 0, 0, 0], ["Mn", "2d", "1/3", "2/3", 0.5], ["O", "6k", 0.3525, 0, 0.257]], "relaxed_in": "r²SCAN+U (U = 2.4 eV on Ni and 1.7 eV on Mn)", "starting_structure": "a calculated one from the Open Quantum Materials Database"}, "values": {"mean_charges_e": {"Ni": 1.46, "Mn": 2.03, "O": -0.92}, "mean_basin_volumes_Å3": {"Ni": 8.3, "Mn": 6.4, "O": 10.7}}, "ground_state": {"method": "r²SCAN+U", "program": "our DFT code", "energy_above_hull_meV_per_atom": 139, "magnetic_order": "ferrimagnetic"}, "notes_on_the_results": {"notes": ["The remaining notes are on the crystal's structure and ground state.", "Another structure of this formula, one from the Materials Project in space group Cmce, lies 8 meV per atom below the crystal.", "The Ni and Mn ions lie on a symmetry axis and, by a rough count from the net moment, may have their d level partly filled, and no run started from a Jahn–Teller distortion that alternates from ion to ion. So r²SCAN+U could have missed a gap that needs such a distortion, or an order of the orbitals or charges.", "The crystal comes out as a metal with its U, which suits insulators: a U favours moments, and an order of charges or orbitals that would open a gap can be missed."]}, "run_times": {"this_property": ["Our DFT code, r²SCAN+U single point with Bader charges (9 atoms, 1,200 k-points, spin-polarised): 22 s on 16 vCPUs (AMD EPYC)."]}}